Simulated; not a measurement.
{"formula": "CaLa2Ru", "space_group": "R3m", "property": "Bader charges", "method": {"name": "r²SCAN, with Bader's analysis of the density", "program": "our DFT code", "known_error": "In our tests on over 100 crystals, our DFT code's and VASP's mean charges of an element differed by 0.01 e in the median, and by about 0.3 e at most, in perchlorates, where our DFT code's match a calculation with all the electrons."}, "notes": ["A Bader charge is not an oxidation state: in a salt it's usually smaller, and in an alloy it also counts how the atoms share the space.", "Our own script averages the atoms' charges, and gives any maximum of the density on a bond between two like atoms of a non-metal or metalloid to those atoms.", "Electrons between the atoms, as in an electride, count as an atom's unless the density has a maximum there."], "values": {"mean_charges_e": {"Ca": 0.13, "La": 0.82, "Ru": -1.77}, "mean_basin_volumes_Å3": {"Ca": 44.5, "La": 33.9, "Ru": 31.3}}, "structure": {"cell": {"a": 4.134, "c": 29.104}, "sites": [["Ca", "3a", 0, 0, 0], ["La", "3a", 0, 0, 0.2199], ["La", "3a", 0, 0, 0.4498], ["Ru", "3a", 0, 0, 0.8355]], "relaxed_in": "r²SCAN", "starting_structure": "a calculated one from the Alexandria database"}, "ground_state": {"method": "r²SCAN", "program": "our DFT code", "energy_above_hull_meV_per_atom": 79, "magnetic_order": "none"}, "notes_on_the_results": {"notes": ["The remaining notes are on the crystal's structure and ground state.", "Another structure of this formula, one from Alexandria in space group C2/m, lies 46 meV per atom below the crystal."]}, "run_times": {"this_property": ["Our DFT code, r²SCAN single point with Bader charges (4 atoms, 1,936 k-points): 73 s on 4 vCPUs (Intel Xeon)."]}}